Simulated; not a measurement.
{"formula": "Sc2VO4(AsO4)", "space_group": "I-4m2", "property": "vacancy", "of": {"defect": "O vacancy", "site": ["O", "8i", 0.3123, 0, 0.0687], "charge": 0}, "method": {"name": "r²SCAN supercell, relaxed in a fixed cell", "program": "dft", "known_error": "In 25 pure metals the vacancy's energy was 0.3 eV from the measured one on average and up to 1.1 eV off, and O's in twelve oxides 0.8 eV and up to 1.9; no alloy or metallic compound was checked, and of magnetic compounds only two oxides, whose O vacancies were 0.3 and 0.9 eV too high."}, "notes": ["It is in a supercell of 96 atoms that repeats every 11.3 Å.", "In the compound the chemical potential of O is at most its element's, and wherever it is lower, the vacancy costs less by as much.", "Only the neutral defect was calculated, though in a crystal with a gap a charged one may cost less.", "An element's sites are numbered in the order in which the structure lists them.", "The remaining notes are on the crystal's structure and ground state.", "In our tests on thirteen oxides of pentavalent V, the gap in r²SCAN was from 13% narrower than the measured one to 30% wider, and more often wider."], "values": {"formation_energy_with_its_atom_put_in_its_element_eV": 2.67, "the_same_with_no_atom_moved_eV": 3.69, "element_as": "O₂ molecules", "change_of_net_moment_muB": 0.0}, "structure": {"cell": {"a": 6.753, "c": 6.119}, "sites": [["Sc", "2a", 0, 0, 0], ["Sc", "2c", 0, 0.5, 0.25], ["V", "2b", 0, 0, 0.5], ["As", "2d", 0, 0.5, 0.75], ["O", "8i", 0.1915, 0, 0.6806], ["O", "8i", 0.3123, 0, 0.0687]], "relaxed_in": "r²SCAN", "starting_structure": "a calculated one, made by putting other elements into a structure from the Materials Project or the Crystallography Open Database and relaxing it with the learned potential PET-OMat"}, "ground_state": {"method": "r²SCAN", "program": "dft", "energy_above_hull_meV_per_atom": 1, "magnetic_order": "none"}, "notes_on_the_results": {"notes": ["Of the sites that DFT relaxed, the cheapest is O2.", "Relaxing moves the nearest atom, As, by 0.26 Å inwards.", "The crystal's gap in r²SCAN is 3.55 eV, and the vacancy leaves 2.0 electrons in it, about 0.8 eV above the valence band.", "A learned potential (PET-OMat) gave DFT its first guess, and found no other low minimum by pushing the atoms around this vacancy. A further site was relaxed only with that potential, which puts O1 higher, though it can misrank them."]}, "run_times": {"this_property": ["The learned potential PET-OMat, relaxations of a supercell with a vacancy (95 atoms, 2 defect positions): 2.6 min on 16 vCPUs (AMD EPYC).", "r²SCAN relaxation in a fixed cell, 2 runs (4 k-points, 6 steps): 22 s (95 atoms) and 26 s (96 atoms) on 16 vCPUs (AMD EPYC).", "r²SCAN single point, 4 runs (95 atoms): from 16 s (4 k-points) to 55 s (3×3×3 k-mesh) on 16 vCPUs (AMD EPYC), summing to 2.1 min.", "r²SCAN single point, 2 runs (12 atoms): 4 s (32 k-points) and 12 s (6×6×6 k-mesh) on 4 vCPUs (AMD EPYC).", "Together these used 89 vCPU-minutes.", "Its runs, timed or not, include those on the perfect crystal, but not any shared ones behind its element's energy."]}}